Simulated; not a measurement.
{"formula": "La2Cu", "space_group": "I4/mmm", "property": "relaxed structure and formation energy", "method": {"name": "r²SCAN", "program": "dft", "known_error": "On alloys and other crystals with few anions or none in our tests, it missed measured formation enthalpies by 0.05 eV per atom and volumes by 1.5% on average. Its competing phases and elements may have used any of our builds. Put on one zero, their energies agreed within 0.13 meV per atom in nine of ten, but about one magnetic run in fifty ended in another state."}, "notes": ["The hull is built from a list of measured and predicted phases of these elements, in the same method. Most of those were relaxed by a learned potential and then loosely by DFT, which in a few left the potential's cell as it was.", "In our tests the cohesive energies of 22 transition metals missed by 0.4 eV per atom on average, and a compound carries its elements' errors in proportion.", "The states at the Fermi level are averaged over about 0.1 eV.", "The formation energy is relative to double hcp La and fcc Cu.", "r²SCAN can give a metal moments that are too large, or that the real one lacks, and can choose the wrong order."], "values": {"formation_energy_eV_per_atom": -0.08, "energy_above_hull_meV_per_atom": 35, "cohesive_energy_eV_per_atom": 4.0, "band_gap_eV": 0.0, "states_at_fermi_level_per_eV_per_atom": 0.98, "unenhanced_sommerfeld_coefficient_mJ_per_K2_per_mol_of_atoms": 2.31, "density_g_per_cm3": 6.52, "volume_Å3_per_atom": 28.96, "magnetic_order": "ferromagnetic", "kind_of_order_is_decided_in_this_method": true, "net_moment_μB_per_formula_unit": 1.2, "dimensions_of_bonding": 3, "is_polar": false, "nearest_neighbours_Å": {"La–Cu": 3.15}, "neighbours": {"La": "4 Cu at 3.15 Å and 9 La (1 at 3.46, 4 at 3.72 and 4 at 3.86 Å)", "Cu": "8 La at 3.15 Å [cube]"}, "shortest_distances_of_other_pairs_Å": {"Cu–Cu": 3.72}, "lowest_mixture_of_other_formulas": [{"formula": "LaCu", "space_group": "Pnma", "share_of_atoms": 0.667, "formation_energy_eV_per_atom": -0.162, "structure_is_from": "the Materials Project"}, {"formula": "La", "share_of_atoms": 0.333}], "energy_above_that_mixture_meV_per_atom": 28}, "structure": {"cell": {"a": 3.716, "c": 12.585}, "sites": [["La", "4e", 0, 0, 0.3623], ["Cu", "2a", 0, 0, 0]], "relaxed_in": "r²SCAN", "before_relaxation": {"source": "a calculated one from the Alexandria database", "space_group": "C2/m", "cell": {"a": 13.031, "b": 3.658, "c": 7.419, "beta": 105.48}, "sites": [["La", "4i", 0.1277, 0, 0.0573], ["La", "4i", 0.15, 0, 0.5837], ["Cu", "4i", 0.4878, 0, 0.7167]]}}, "notes_on_the_results": {"notes": ["DFT reaches this structure both by itself and after a learned potential has taken the relaxation's first steps. No distortion of lower symmetry was looked for, except any that an order of spins or orbitals brings, so the crystal may be unstable against one.", "The crystal's relaxation began in space group C2/m with 6 atoms in the primitive cell, and ended within 0.03 Å of the higher symmetry of space group I4/mmm.", "The crystal lies 35 meV per atom above another structure of this formula, one built by analogy with a form of La₂Au, in space group Pnma. That structure has a formation energy of −0.115 eV per atom and 28.3 Å³ per atom, and is listed with 12 atoms in its primitive cell. On its own mesh of k-points, that structure's gap is zero in r²SCAN."]}, "run_times": {"relaxation_and_ground_state": ["The learned potential PET-MAD, first guess at the structure, which DFT may not use (6 atoms): 13 s on 4 vCPUs (AMD EPYC).", "r²SCAN single point, 11 runs: from 10 s (6 atoms, 200 k-points, light settings) to 45 s (6 atoms, 200 k-points, spin-polarised, light settings) on 4 vCPUs (AMD EPYC), summing to 4.7 min.", "r²SCAN single point, 11 runs (spin-polarised): from 16 s (12 atoms, 100 k-points, light settings) to 81 s (12 atoms, 120 k-points, light settings) on 16 vCPUs (AMD EPYC), summing to 7.1 min.", "r²SCAN relaxation, 8 runs: from 15 s (6 atoms, 225 k-points, 8 steps) to 3.1 min (12 atoms, 120 k-points, spin-polarised, 10 steps) on 16 vCPUs (AMD EPYC), summing to 7.4 min.", "r²SCAN single point with band energies (3 atoms, 2,700 k-points, bands at 656 k-points, spin-polarised): 31 s on 16 vCPUs (Intel Xeon).", "Together these used 4.3 vCPU-hours."]}}